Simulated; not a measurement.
{"formula": "Zr3IrPt2Al3", "space_group": "P-62m", "property": "orbital make-up of the electronic states", "method": {"name": "r²SCAN, with Löwdin's projections of the states", "program": "our DFT code", "known_error": "In our tests on 61 crystals, our DFT code and VASP agreed within 0.05 eV on a centre and 1 point on a share nine times in ten, but another choice of orbitals often changes a share by 10 to 60% of itself, and typically moves a centre by 0.1 eV, or by 0.3 for an early metal's d and 0.7 for a metal's p."}, "notes": ["Our DFT code projects the states on free atoms' orbitals, made orthogonal by Löwdin's method, and our own script averages over energy, so counts and shares are approximate.", "A shell's centre is the mean energy of the middle 80% of its filled states, over all its element's atoms, and its marks are the means around their 10% and 90% points. Its count includes its share of the bonds, so a formally empty shell has one too.", "Energies are from the Fermi level, and states are counted down to −12 eV, or −17 for Zr 4d and Al 3p. A shell may have gaps between its marks, so its centre is a mean and needn't be a level. Weight in a distant band can pull a mark far out, and the centre too.", "Densities of states are of both spins, and are converged to about 5%, except beside narrow peaks and in dips. Those at the Fermi level are averaged over about 0.1 eV, so beside a steep edge they take in its tail.", "The rest of the states lies in shells that aren't named, such as most elements' outer s, or in no orbital, as between the atoms. Most metals' empty p shells aren't projected on, so their neighbours' counts and shares take in part of that weight.", "These states are calculated without spin–orbit coupling, which would split Ir 5d and Pt 5d."], "values": {"filled_shells": {"Zr 4d": {"electrons_per_atom": 2.9, "centre_eV": -2.46, "lower_mark_eV": -5.5, "upper_mark_eV": -0.3}, "Ir 5d": {"electrons_per_atom": 8.0, "centre_eV": -3.37, "lower_mark_eV": -5.0, "upper_mark_eV": -1.9}, "Pt 5d": {"electrons_per_atom": 8.9, "centre_eV": -4.14, "lower_mark_eV": -5.2, "upper_mark_eV": -2.7}, "Al 3p": {"electrons_per_atom": 2.3, "centre_eV": -3.43, "lower_mark_eV": -6.8, "upper_mark_eV": -0.6}}, "states_at_the_fermi_level_per_eV_per_atom": 0.59, "mean_states_per_eV_per_atom_in_ranges_from_the_fermi_level": {"−1.5 to 0 eV": 0.63, "−0.3 to 0 eV": 0.53, "0 to 0.3 eV": 0.68, "0 to 1.5 eV": 0.53}, "shares_at_the_fermi_level_percent": {"Zr 4d": 51, "Al 3p": 24, "Pt 5d": 9, "Ir 5d": 6, "the rest": 11}, "states_at_the_fermi_level_per_eV_per_atom_of_its_element": {"Zr 4d": 0.89, "Ir 5d": 0.31, "Pt 5d": 0.23, "Al 3p": 0.41}}, "structure": {"cell": {"a": 6.664, "c": 4.127}, "sites": [["Zr", "3f", 0.4114, 0, 0], ["Ir", "1a", 0, 0, 0], ["Pt", "2d", "1/3", "2/3", 0.5], ["Al", "3g", 0.7576, 0, 0.5]], "relaxed_in": "r²SCAN", "starting_structure": "a calculated one from the Open Quantum Materials Database"}, "ground_state": {"method": "r²SCAN", "program": "our DFT code", "energy_above_hull_meV_per_atom": 0, "magnetic_order": "none"}, "notes_on_the_results": {"notes": ["Within 1.5 eV of the Fermi level the density of states, per eV and atom and averaged over about 0.1 eV, is highest (0.98) at +1.35 eV. Within 1.5 eV of the Fermi level it is lowest (0.12) at +1.00 eV."]}, "run_times": {"this_property": ["Our DFT code, r²SCAN single point with density of states (9 atoms, 324 k-points, 2,304-point k-mesh for the density of states): 11 s on 16 vCPUs (AMD EPYC)."]}}